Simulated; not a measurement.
{"formula": "Cs4KCd3F12", "space_group": "Im-3m", "property": "Bader charges", "method": {"name": "r²SCAN, with Bader's analysis of the density", "program": "our DFT code", "known_error": "In our tests on over 100 crystals, our DFT code's and VASP's mean charges of an element differed by 0.01 e in the median, and by about 0.3 e at most, in perchlorates, where our DFT code's match a calculation with all the electrons."}, "notes": ["A Bader charge is not an oxidation state: in a salt it's usually smaller, and in an alloy it also counts how the atoms share the space.", "Our own script averages the atoms' charges, and gives any maximum of the density on a bond between two like atoms of a non-metal or metalloid to those atoms.", "Electrons between the atoms, as in an electride, count as an atom's unless the density has a maximum there.", "The remaining notes are on the crystal's structure and ground state.", "Without a U, r²SCAN can turn an insulating oxide or halide with moments into a metal.", "r²SCAN can give a metal moments that are too large, or that the real one lacks, and can choose the wrong order."], "caution": "The crystal's structure or ground state is in some doubt; see the notes after the results.", "values": {"mean_charges_e": {"Cs": 0.92, "K": 0.88, "Cd": 1.54, "F": -0.77}, "mean_basin_volumes_Å3": {"Cs": 33.5, "K": 16.8, "Cd": 13.7, "F": 15.5}}, "structure": {"cell": {"a": 9.111}, "sites": [["Cs", "8c", 0.25, 0.25, 0.25], ["K", "2a", 0, 0, 0], ["Cd", "6b", 0, 0.5, 0.5], ["F", "12d", 0.25, 0, 0.5], ["F", "12e", 0.2715, 0, 0]], "relaxed_in": "r²SCAN", "starting_structure": "a calculated one from the Alexandria database"}, "ground_state": {"method": "r²SCAN", "program": "our DFT code", "energy_above_hull_meV_per_atom": 0, "magnetic_order": "ferromagnetic", "kind_of_order_is_decided_in_this_method": false}, "notes_on_the_results": {"notes": ["The remaining notes are on the crystal's structure and ground state.", "The ground state's Fermi level lies about 0.2 eV below a gap of about 5.0 eV, with 1 hole between them for every 20 atoms. A functional without exact exchange, or a high symmetry, can spread out a carrier that the real crystal traps."]}, "run_times": {"this_property": ["Our DFT code, r²SCAN single point with Bader charges (20 atoms, 7×7×7 k-mesh, spin-polarised): 20 s on 16 vCPUs (Intel Xeon)."]}}